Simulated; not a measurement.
{"formula": "PdPt2Ag", "space_group": "R-3m", "property": "magnetocrystalline anisotropy and orbital moments", "method": {"name": "r²SCAN with spin–orbit coupling, in the projected form, by second variation, summed by tetrahedra", "program": "dft", "known_error": "On 20 ferromagnetic metals in our tests, given their measured structures and orders, it had the measured easy direction for 16 and the anisotropy constant within a factor of two for 10, but another order can reverse its sign. r²SCAN has no unique form for spins that can tilt. On 60 random magnets with small cells, in the DFT code but with smearing, older PAW data and coarser k-meshes, the spin–orbit part in its multicollinear form, which we trust less, differed from the projected form's by a median of 21%, and had the other sign for 6. In the projected form, second variation came within 10% of self-consistent runs for 56 of the 58 of those that had both."}, "notes": ["With so heavy an element, second variation can be a third off a self-consistent result.", "The anisotropy is for 0 K, and includes the dipolar energy. We haven't tested the orbital moments against measurements.", "The remaining notes are on the crystal's structure and ground state.", "r²SCAN can give a metal moments that are too large, or that the real one lacks, and can choose the wrong order."], "caution": "The crystal's structure or ground state is in some doubt; see the notes after the results.", "structure": {"cell": {"a": 2.767, "c": 28.184}, "sites": [["Pd", "3a", 0, 0, 0], ["Pt", "6c", 0, 0, 0.2515], ["Ag", "3b", 0, 0, 0.5]], "relaxed_in": "r²SCAN", "starting_structure": "a calculated one from the Alexandria database"}, "values": {"anisotropy_constant_MJ_per_m3": -1.38, "anisotropy_energy_meV_per_magnetic_atom": -0.53, "easy_plane_at_right_angles_to": "c", "direction_is_clear_of_the_k_point_error": true, "spin_magnetisation_T": 0.1, "orbital_moments_μB": {"spins along c": {"Pd": 0.039, "Pt": 0.029}, "spins along a": {"Pd": 0.01, "Pt": 0.047}}}, "ground_state": {"method": "r²SCAN", "program": "dft", "energy_above_hull_meV_per_atom": 15, "magnetic_order": "ferromagnetic", "kind_of_order_is_decided_in_this_method": false}, "notes_on_the_results": {"notes": ["Spin–orbit coupling is added to the collinear state by second variation. In r²SCAN the spin moments within atomic spheres are Pd 0.38, Pt 0.10 μB.", "The spins lie in the plane at right angles to c. Along c they cost 0.53 meV per magnetic atom more, so K = −1.38 MJ/m³, to within about 0.16 from the k-points and how they are summed.", "In meV per magnetic atom, the energy along a less that along c is made of −0.41 from spin–orbit coupling in second variation with smearing, −0.12 from removing the smearing and +0.00 from the dipolar fields between the atoms (without a sample's shape). Half the change in each element's spin–orbit energy is Pd +0.19, Pt −0.57, Ag +0.01. That splits what two elements cause together equally between them, and would add up to the first part if second order were exact.", "Orbital moments are means over a site's atoms, projected on orthogonalised (Löwdin) atomic orbitals, in second variation, and positive where parallel to the atom's spin.", "The anisotropy field 2|K|/M would be 33.7 T, but no field, magnetic hardness or energy product is given as a value where μ₀M is under 0.2 T.", "The dipolar part is summed over the spin density of the run without spin–orbit coupling. It leaves out each atom's field on itself, taking an atom to be all the points that lie nearest to it.", "In its projected form, r²SCAN sees the spin density only along the direction that is being tested, so a tilt of the spins away from that direction has no exchange field.", "The finest k-mesh has 18,225 points. The directions' energies are summed on it by tetrahedra, which have no smearing but converge more slowly with the k-mesh. The density, the spin and orbital moments and the elements' shares have a Gaussian smearing of 0.1 eV. The PAW data and the cutoff, of 627 eV, are the defaults of the DFT code.", "The remaining notes are on the crystal's structure and ground state.", "The magnetic order is undecided, since the lowest states are too close to rank with confidence."]}, "run_times": {"this_property": ["r²SCAN single point (4 atoms, 675 k-points, spin-polarised): 66 s on 4 vCPUs (Intel Xeon).", "NumPy and SciPy, dipolar sum over the spin density: 7 s on 4 vCPUs (Intel Xeon).", "r²SCAN single point with force-theorem magnetic anisotropy, continued from the converged state, 2 runs (4 atoms, 675 k-points, spin-polarised): 6.4 min (18,225-point k-mesh for the non-self-consistent bands) and 7.7 min (5,400-point k-mesh for the non-self-consistent bands) on 4 vCPUs (Intel Xeon).", "Together these used 61 vCPU-minutes."]}}